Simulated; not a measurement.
{"formula": "LiCdSb", "space_group": "F-43m", "property": "orbital make-up of the electronic states", "method": {"name": "r²SCAN+rVV10, with Löwdin's projections of the states", "program": "our DFT code", "known_error": "In our tests on 61 crystals, our DFT code and VASP agreed within 0.05 eV on a centre and 1 point on a share nine times in ten, but another choice of orbitals often changes a share by 10 to 60% of itself, and typically moves a centre by 0.1 eV, or by 0.3 for an early metal's d and 0.7 for a metal's p."}, "notes": ["Our DFT code projects the states on free atoms' orbitals, made orthogonal by Löwdin's method, and our own script averages over energy, so counts and shares are approximate.", "A shell's centre is the mean energy of the middle 80% of its filled states, over all its element's atoms, and its marks are the means around their 10% and 90% points. Its count includes its share of the bonds, so a formally empty shell has one too.", "In our tests against measurement (in arXiv:1505.05245 and arXiv:2007.11150), r²SCAN put the d states of Zn and Cd 1.6 to 3.2 eV too high.", "Energies are from the valence-band top, and states are counted down to −17 eV. A shell may have gaps between its marks, so its centre is a mean and needn't be a level. Weight in a distant band can pull a mark far out, and the centre too.", "The shares of the highest filled and the lowest empty state are means over any states that are degenerate with them. Those within 0.3 eV can differ, since a flatter band nearby can outweigh that state.", "These states are calculated without spin–orbit coupling, which would split Sb 5p.", "The remaining notes are on the crystal's structure and ground state.", "Without spin–orbit coupling, a narrow gap in r²SCAN+rVV10 of a compound of Sb, Te, Hg or Tl can be too wide as well as too narrow.", "With spin–orbit coupling a gap in r²SCAN+rVV10 is usually too narrow, so it needn't be nearer the real one than the gap without."], "caution": "Some of these results are doubtful; see the notes after them.", "values": {"filled_shells": {"Cd 4d": {"electrons_per_atom": 10.0, "centre_eV": -9.15, "lower_mark_eV": -9.6, "upper_mark_eV": -8.7}, "Sb 5s": {"electrons_per_atom": 1.7, "centre_eV": -9.53, "lower_mark_eV": -10.4, "upper_mark_eV": -6.0}, "Sb 5p": {"electrons_per_atom": 4.7, "centre_eV": -2.48, "lower_mark_eV": -4.8, "upper_mark_eV": -1.0}}, "shares_within_0.3_eV_of_the_valence_band_top_percent": {"Sb 5p": 93, "Cd 4d": 3, "the rest": 4}, "shares_within_0.3_eV_of_the_conduction_band_bottom_percent": {"Sb 5s": 37, "Sb 5p": 12, "the rest": 50}, "shares_of_the_highest_filled_state_percent": {"Sb 5p": 95, "Cd 4d": 3, "the rest": 1}, "shares_of_the_lowest_empty_state_percent": {"Sb 5s": 45, "the rest": 55}}, "structure": {"cell": {"a": 6.648}, "sites": [["Li", "4a", 0, 0, 0], ["Cd", "4b", 0.5, 0.5, 0.5], ["Sb", "4c", 0.25, 0.25, 0.25]], "relaxed_in": "r²SCAN+rVV10", "starting_structure": "a calculated one from the Open Quantum Materials Database"}, "ground_state": {"method": "r²SCAN+rVV10", "program": "our DFT code", "energy_above_hull_meV_per_atom": 0, "magnetic_order": "none"}, "notes_on_the_results": {"notes": ["At the conduction-band bottom the band is so light that few k-points lie near it, so the shares within 0.3 eV of it may be off by 10 points.", "The rest of the states lies in shells that aren't named, such as most elements' outer s, or in no orbital, as between the atoms. At the conduction-band bottom it is so large that the named shells are a poor description. Most metals' empty p shells aren't projected on, so their neighbours' counts and shares take in part of that weight."]}, "run_times": {"this_property": ["Our DFT code, r²SCAN+rVV10 single point with density of states (3 atoms, 8×8×8 k-mesh, 15×15×15 k-mesh for the density of states): 9 s on 4 vCPUs (AMD EPYC)."]}}